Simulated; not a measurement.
{"formula": "Pt", "space_group": "Fm-3m", "property": "relaxed structure and ground state", "method": {"name": "LAK", "program": "VASP 6.6.1", "in_general": "The crystal is relaxed with density functional theory in VASP, a plane-wave PAW code, using LAK, a meta-GGA functional, with spin. DFT starts from a learned potential's guess (PET-MAD or PET-OMat) where that lies near the starting structure, and from the starting structure too where the guess goes far. A few collinear magnetic orders are tried wherever a moment survives, and the relaxation keeps the starting symmetry unless such an order lowers it. All this is at 0 K, for perfectly ordered crystals, without zero-point energy, spin–orbit coupling, a Hubbard U or long-range dispersion forces. VASP gives the energies, forces and stresses, and our own optimiser moves the atoms and the cell, with the stress corrected for the finite cutoff."}, "structure": {"cell": {"a": 4.014}, "sites": [["Pt", "4a", 0, 0, 0]], "relaxed_in": "LAK", "starting_structure": "a measured one from the Crystallography Open Database", "before_relaxation": {"space_group": "Fm-3m", "cell": {"a": 3.922}, "sites": [["Pt", "4a", 0, 0, 0]]}}, "values": {"volume_Å3_per_atom": 16.17, "density_g_per_cm3": 20.03, "formation_energy_eV_per_atom": 0.0, "band_gap_eV": 0.0, "magnetic_order": "ferromagnetic", "net_spin_moment_μB_per_formula_unit": 0.53, "largest_atomic_spin_moment_μB": 0.59}, "measured": ["Measured at an unlisted temperature: a = 3.922 Å (Ochi et al., Inorganic Chemistry, 2013; COD 4334349). The relaxed volume is 7.2% larger."], "notes_on_the_results": {"notes": ["Relaxed Pt: space group Fm-3m, 1 atom in the primitive cell, 16.17 Å³ per atom, 20.03 g/cm³", "Neighbours: Pt has 12 Pt at 2.84 Å [cuboctahedron].", "Formation energy: 0.000 eV per atom, from fcc Pt (space group Fm-3m, ferromagnetic in LAK, unlike the real metal).", "Magnetism: ferromagnetic, with a net moment of 0.53 μB per formula unit (μ₀M = 0.382 T). The moments within atomic spheres, whose radii are about 0.4 of each atom's shortest bond and so grow with it, are Pt 0.59 μB.", "This is the lowest state found from seven collinear starts. On the structure relaxed from parallel spins, rougher runs with fewer k-points give the states these energies in meV per Pt: parallel, 0; no moments, +50. With each relaxed and with the full k-points, the best other state lies 32 meV per Pt higher.", "Band gap (LAK): none, so it is a metal. The density of states at the Fermi level, averaged over about 0.1 eV, is 0.86 per eV per atom. Its spin polarisation is 69%, in favour of the minority spin."]}, "run_times": {"this_calculation": ["VASP, LAK single point, 11 runs (light settings): from 12 s (1 atom, 13×13×13 k-mesh) to 3.8 min (4 atoms, 864 k-points, spin-polarised) on 4 vCPUs, summing to 15 min.", "The learned potential PET-OMat, finite-difference Hessian to precondition DFT's relaxation, 4 runs (1 atom): 9 to 12 s each on 4 vCPUs (AMD EPYC), summing to 41 s.", "VASP, LAK relaxation, 4 runs (1 atom): from 39 s (14×14×14 k-mesh, 3 steps) to 3.4 min (19×19×19 k-mesh, spin-polarised, 3 steps) on 4 vCPUs, summing to 6.8 min.", "VASP, LAK single point with band energies (1 atom, 19×19×19 k-mesh, bands at 232 k-points, spin-polarised): 82 s on 4 vCPUs (Intel Xeon).", "Together these used 94 vCPU-minutes."]}}